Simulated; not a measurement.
{"formula": "FeVO4", "space_group": "I-4", "property": "Bader charges", "method": {"name": "r²SCAN+U (U = 2.5 eV on Fe and 1 eV on V), with Bader's analysis of the density", "program": "our DFT code", "known_error": "In our tests on over 100 crystals, our DFT code's and VASP's mean charges of an element differed by 0.01 e in the median, and by about 0.3 e at most, in perchlorates, where our DFT code's match a calculation with all the electrons."}, "notes": ["A Bader charge is not an oxidation state: in a salt it's usually smaller, and in an alloy it also counts how the atoms share the space.", "Our own script averages the atoms' charges, and gives any maximum of the density on a bond between two like atoms of a non-metal or metalloid to those atoms.", "The remaining notes are on the crystal's structure and ground state.", "In our tests on oxides, the gap in r²SCAN with a U missed measured ones by 0.5 eV on average, and was about as often too wide as too narrow.", "r²SCAN+U can choose the wrong magnetic order, or give one to a crystal that really has none."], "caution": "The crystal's structure or ground state is in some doubt; see the notes after the results.", "structure": {"cell": {"a": 5.646, "c": 8.186}, "sites": [["Fe", "2a", 0, 0, 0], ["V", "2c", 0, 0.5, 0.25], ["O", "8g", 0.0645, 0.2615, 0.1302]], "relaxed_in": "r²SCAN+U (U = 2.5 eV on Fe and 1 eV on V)", "starting_structure": "a calculated one from the Alexandria database"}, "values": {"mean_charges_e": {"Fe": 1.94, "V": 2.34, "O": -1.07}, "mean_basin_volumes_Å3": {"Fe": 10.1, "V": 7.7, "O": 19.3}}, "ground_state": {"method": "r²SCAN+U", "program": "our DFT code", "energy_above_hull_meV_per_atom": 60, "magnetic_order": "antiferromagnetic"}, "notes_on_the_results": {"notes": ["The basins leave out 27% of the cell, where the density is under 0.001 electrons per bohr³.", "The remaining notes are on the crystal's structure and ground state.", "Another structure of this formula, a measured one (COD 1525160) in space group P-1, lies 60 meV per atom below the crystal."]}, "run_times": {"this_property": ["Our DFT code, r²SCAN+U single point with Bader charges (12 atoms, 150 k-points, spin-polarised): 91 s on 4 vCPUs (Intel Xeon)."]}}